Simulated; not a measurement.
{"formula": "CuSbS2", "space_group": "Pnma", "property": "the electronic and static permittivities, Born charges and optical vibrations at Γ", "method": {"name": "the dielectric response, starting from the crystal as relaxed in HSE06", "program": "our DFT code", "as_run": ["Our DFT code calculated the response to a field and the vibrations at Γ by perturbation theory in HSE06, for the relaxed crystal. The force constants come from a coarser k-mesh than usual, and are corrected by the change that r²SCAN shows between the two."], "in_general": "Perturbation theory gives the electronic permittivity and, except in most magnets, the Born charges. Where it can't take the ground state's functional, another stands in. Harmonic vibrations give the ions' part. Against measurements, r²SCAN's electronic permittivity was typically 5% off (HSE06's 2%), at worst 31% high or 66% low, and the top frequency 3%. Across 120 crystals, r²SCAN's static permittivity was typically 4% off below 20, and 21% above. Our DFT code gives the electrons' response and force constants. A repeat uses VASP. Our own scripts take slopes where runs give only forces or Berry phases, impose symmetry and sum rules, find the modes, and apply Gonze and Lee's formulas."}, "notes": ["Our DFT code calculated the response to a field and the vibrations at Γ by perturbation theory in HSE06, for the relaxed crystal. The force constants come from a coarser k-mesh than usual, and are corrected by the change that r²SCAN shows between the two."], "caution": "Some of these results are doubtful; see the notes after them.", "structure": {"cell": {"a": 6.067, "b": 3.806, "c": 14.584}, "sites": [["Cu", "4c", 0.2503, 0.25, 0.1721], ["Sb", "4c", 0.2684, 0.25, 0.9347], ["S", "4c", 0.1323, 0.25, 0.324], ["S", "4c", 0.3753, 0.25, 0.5952]], "relaxed_in": "HSE06", "starting_structure": "a measured one from the Crystallography Open Database"}, "values": {"electronic_permittivity": null, "static_permittivity": null, "refractive_index": null, "birefringence": null, "lowest_optical_vibration_at_Γ_in_cm⁻¹": null, "highest_vibration_at_Γ_without_the_longitudinal_shift_in_cm⁻¹": null, "highest_vibration_at_Γ_with_the_longitudinal_shift_in_cm⁻¹": null}, "notes_on_the_results": {"notes": ["This tool's values are printed only as calculated, and are too unsure to count as results. The response to a field didn't converge with the k-points of our usual mesh, and a run on a finer one gave no result.", "Electronic permittivity ε∞, with the ions held: 8.67 along a, 10.02 along b and 8.67 along c, with a mean of 9.12. Well below the gap and above the vibrations, the mean gives a refractive index of 3.021, and the birefringence is 0.221. Light that passes straight through the layers has indices of 2.945 and 3.166, which differ by 0.221.", "Born charges in e, as means over directions: Cu +0.84, Sb +3.54 (principal values +1.92, +3.69 and +5.03), S1 −2.09 (principal values −3.57, −1.80 and −0.90), S2 −2.29 (principal values −2.70, −2.26 and −1.92).", "Static permittivity, with the ions free and the cell held: 11.3 along a, 31.4 along b and 13.2 along c, with a mean of 18.6. For a field straight across the layers it is 13.2. Of the 9.50 that the ions add to the mean, 3.83 comes from the vibration at 65 cm⁻¹ (kinetic energy 50% Cu, 40% Sb and 11% S), 3.13 from that at 200 cm⁻¹ (72% S and 20% Cu) and 1.04 from that at 173 cm⁻¹ (76% S and 23% Sb). The polar vibrations' mean frequency, weighted by what each adds and taken over inverse squares, is 95 cm⁻¹.", "Optical vibrations at Γ, without the longitudinal shift, run from 34 to 349 cm⁻¹, and number 45. The lowest one's kinetic energy is 74% Sb and 16% S, and the highest one's 86% S and 14% Sb. With the field that a long polar wave brings, the highest frequency in any direction is 362 cm⁻¹."], "on_the_method": {"caveats": ["This tool's values are printed only as calculated, and are too unsure to count as results."]}}, "run_times": {"this_calculation": ["Our DFT code, HSE06 DFPT Γ-point phonons with their ground state (16 atoms, 18 k-points): 14 min on 32 vCPUs (AMD EPYC).", "Our DFT code, r²SCAN DFPT Γ-point phonons with their ground state, 2 runs (16 atoms): 1.8 min (18 k-points) and 5.7 min (80 k-points) on 16 vCPUs (AMD EPYC).", "Our DFT code, HSE06 single point (16 atoms, 24 k-points): 75 s on 16 vCPUs (Intel Xeon).", "Our DFT code, HSE06 DFPT permittivity and Born charges with their ground state (16 atoms, 24 k-points): 13 min on 32 vCPUs (Intel Xeon).", "Our DFT code, r²SCAN DFPT permittivity and Born charges with their ground state, 2 runs (16 atoms): 62 s (24 k-points) and 7.6 min (80 k-points, 448-point k-mesh for the field's response in a reduced basis) on 16 vCPUs.", "Our DFT code, HSE06 DFPT permittivity and Born charges with their ground state, unfinished (16 atoms, 108 k-points): 10 h on 32 vCPUs (AMD EPYC).", "Together these used 339 vCPU-hours."]}}